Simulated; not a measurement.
{"material": "amorphous SiO₂/largely crystalline HfO₂ with an oxide layer of 50% Ca and 50% V", "family": "dipole layers between amorphous silica and largely crystalline hafnia", "design": {"dopant": "V", "codopant": "Ca", "share": 50}, "added_cations_1e14_per_cm2": {"Ca": 3.63, "V": 3.63}, "method": "Learned potentials made this structure. NEP89 quenched the two films, and PET-MAD relaxed them, and then, with every mass set to 25 u, melted the middle of the stack at 5000 K, held it at 3200 K for 4.5 ps, cooled it to 1400 K in 9 ps and then to 100 K, and relaxed it. r²SCAN at 500 eV (PAW, Γ point, dipole correction) then relaxed it for up to 12 steps, towards 0.12 eV/Å. Atoms tagged 0 stayed where the potentials put them, and those tagged 2 moved as one body. The undoped stacks' and crystalline oxides' values were calculated beforehand in the DFT code, with the same PAW files. A threshold shift is the vacuum step of a blank, which is the same stack with a layer of HfO₂, less this stack's.", "check_against_measurements": "This method missed its check: for six elements, differences between mean shifts were 0.32 V off, where 0.25 was allowed and predicting no change gives 0.44. That supports a large change's direction, and not its size. The other quantities are unchecked. No measured shift was compared for Ca. No measured shift was compared for V.", "limits": "There is no silicon channel, gate metal or fixed charge, and the layer was put at the interface by hand. The potentials have no explicit long-range electrostatics. PET-MAD's energies favour large dipoles more than r²SCAN's do, so it probably exaggerates differences between layers. The slab's free faces can set its gap. The melt's height is fixed by an assumed volume for each oxide, which the added thickness mostly repeats.", "note": "This is one small glass. Its step scatters from glass to glass by 0.6 to 1.2 V, depending on the layer, so only the mean of many is a prediction. A state's shares are as the DFT code divides it among the atoms, and another division would give other shares.", "zero_of_the_shifts": "The blank only adds HfO₂ to HfO₂, which should shift nothing, yet its vacuum step lies 0.26 ± 0.05 V from that of the stack with no layer, for an unknown cause. So the zero of these shifts is unsure by about that much, and those from the blank were mostly more negative than the measured ones.", "threshold_shift_of_all_cells_V": {"mean": -0.454, "standard_error": 0.074, "cells": 126, "mean_from_the_stack_with_no_layer": -0.197}, "r2SCAN": {"vacuum_step_hafnia_less_silica_eV": -1.316, "slab_gap_eV": 2.74, "highest_filled_state_shares": {"Si": 0.0, "O": 0.95, "Hf": 0.05, "Ca": 0.0, "V": 0.0}, "lowest_empty_state_shares": {"Si": 0.0, "O": 0.28, "Hf": 0.03, "Ca": 0.0, "V": 0.69}, "threshold_shift_V": -0.479, "largest_force_left_eV_per_angstrom": 0.08, "dopants": {"Ca": {"effective_coordination_number": 5.15, "oxygen_bond_angstrom": 2.319, "share_of_its_oxygens_on_Si": 0.47, "share_of_its_oxygens_on_Hf": 0.21}, "V": {"effective_coordination_number": 3.86, "oxygen_bond_angstrom": 1.717, "share_of_its_oxygens_on_Si": 0.13, "share_of_its_oxygens_on_Hf": 0.47}}, "Si_O_Si_bridges": 43, "oxygens_on_one_Si": 9, "O_O_bonds": 0}, "structure_from_the_learned_potentials": {"cell_angstrom": [10.5, 10.5, 29.0], "elements": "Si O O Si O O Si O O O O O O O O O O O Si Si O Si O O O O Si Si O O Si O O Si Si O Si O Si Si O O O O Si Si O O O O O O O Si Si O O O Si Si Si O O Si O O O Si O O O Si O O O O Hf O O O O Hf O O O O Hf O O O O O O Hf O Hf O O Hf O O O O Hf Hf Hf Hf Hf O Hf Hf Hf Hf O Hf Hf Hf O Hf O O O O Hf O Hf O O O O O O O O O O Hf O O Hf O Hf O O O Ca Ca O V O Ca O O V V O O Ca O O O O O O V O", "tags": "0010011010001101100100001001101110110010011110000110110111001001011101011112112111121122221212222122122211212111212211221112211122121222112221121111111111111111111111", "positions_angstrom": [[9.808, 4.388, 6.073], [6.827, 3.411, 7.867], [9.567, 6.531, 12.213], [0.954, 9.727, 6.521], [6.502, 7.398, 5.525], [3.216, 5.058, 10.876], [3.01, 4.526, 9.389], [2.878, 5.903, 8.429], [8.642, 7.505, 9.872], [0.759, 0.532, 5.535], [5.803, 4.938, 6.077], [9.678, 7.114, 7.529], [4.326, 6.107, 15.029], [4.552, 0.282, 11.413], [9.866, 4.404, 7.688], [4.02, 7.932, 9.991], [9.178, 1.804, 12.036], [4.779, 7.23, 7.362], [6.358, 0.833, 6.509], [8.778, 0.457, 11.238], [8.28, 4.0, 5.679], [10.03, 7.358, 5.965], [0.396, 3.266, 5.58], [7.738, 0.859, 7.407], [6.109, 4.299, 10.43], [0.888, 8.255, 5.839], [6.811, 3.658, 6.271], [9.972, 6.961, 10.701], [1.885, 10.203, 11.063], [4.859, 0.7, 7.225], [0.06, 4.318, 9.142], [2.02, 0.972, 15.56], [5.965, 2.378, 12.245], [3.263, 0.778, 7.659], [5.8, 3.334, 9.139], [1.334, 8.9, 13.242], [3.914, 7.117, 8.705], [10.159, 9.804, 7.543], [5.888, 1.158, 11.157], [6.037, 6.415, 6.72], [4.265, 3.652, 8.686], [10.426, 4.111, 12.715], [5.985, 1.806, 9.687], [1.588, 3.776, 9.086], [5.037, 4.669, 14.66], [0.844, 1.93, 6.386], [7.196, 6.24, 7.879], [6.655, 10.052, 5.528], [10.175, 5.834, 5.399], [2.696, 2.164, 11.543], [0.106, 5.775, 9.832], [2.39, 1.992, 6.948], [0.717, 7.999, 10.822], [3.038, 0.815, 10.849], [7.415, 8.677, 5.922], [9.74, 9.826, 11.826], [9.65, 3.456, 10.172], [3.23, 0.897, 9.238], [9.21, 0.554, 8.054], [8.287, 7.394, 8.297], [9.329, 3.383, 11.763], [6.299, 2.237, 5.664], [8.869, 8.301, 5.278], [0.778, 9.316, 11.826], [10.222, 1.77, 7.585], [7.967, 4.118, 12.186], [7.166, 0.183, 11.484], [6.384, 3.948, 12.01], [7.6, 8.695, 7.564], [9.02, 0.522, 9.644], [2.43, 9.941, 7.189], [10.5, 5.709, 13.312], [9.935, 2.511, 19.658], [9.374, 9.077, 16.306], [4.878, 8.393, 18.841], [6.26, 8.892, 23.711], [6.219, 4.386, 17.896], [4.304, 5.479, 17.944], [2.762, 8.895, 23.713], [1.245, 2.349, 17.688], [9.723, 5.287, 20.072], [0.851, 6.438, 19.528], [1.552, 6.02, 13.173], [4.506, 6.49, 21.709], [9.939, 5.867, 14.831], [2.707, 5.276, 20.062], [4.505, 2.492, 23.285], [9.758, 6.454, 23.67], [1.008, 9.214, 21.9], [2.758, 3.64, 23.722], [7.654, 8.279, 18.639], [6.256, 1.199, 23.656], [4.838, 3.286, 19.044], [2.759, 10.329, 22.179], [1.001, 1.244, 21.7], [6.26, 10.33, 22.183], [4.504, 1.239, 21.699], [6.816, 0.093, 16.137], [9.76, 10.334, 22.186], [9.76, 8.897, 23.718], [9.82, 10.493, 20.087], [4.509, 9.212, 21.894], [8.009, 1.243, 21.704], [4.51, 7.746, 23.289], [0.955, 1.289, 19.507], [8.241, 1.565, 19.584], [1.006, 2.492, 23.29], [2.806, 3.922, 18.358], [6.253, 3.641, 23.713], [8.196, 6.556, 19.582], [6.334, 9.716, 17.985], [9.867, 5.476, 16.776], [8.011, 7.746, 23.29], [4.469, 0.267, 17.956], [6.257, 5.08, 22.189], [2.757, 5.081, 22.195], [4.325, 6.617, 19.561], [1.141, 5.088, 17.902], [1.009, 7.748, 23.295], [9.756, 1.201, 23.66], [8.036, 5.545, 17.75], [2.597, 2.509, 19.784], [4.531, 1.135, 14.879], [9.758, 5.084, 22.196], [8.012, 6.492, 21.708], [9.644, 9.123, 18.483], [9.83, 7.842, 20.056], [7.288, 2.89, 18.54], [8.009, 3.966, 21.903], [8.013, 9.215, 21.897], [9.69, 3.491, 16.546], [2.759, 6.453, 23.666], [3.655, 2.813, 16.848], [2.754, 1.199, 23.651], [1.008, 3.967, 21.908], [6.262, 6.45, 23.66], [2.994, 9.333, 18.301], [1.028, 10.039, 18.113], [4.504, 3.963, 21.898], [8.007, 2.494, 23.29], [9.756, 3.643, 23.722], [4.436, 1.452, 19.618], [10.337, 7.196, 17.794], [1.004, 6.495, 21.712], [2.825, 0.014, 20.027], [1.053, 9.464, 15.332], [2.318, 3.919, 12.667], [6.015, 4.287, 15.882], [8.509, 10.414, 15.655], [3.84, 3.624, 14.33], [5.916, 10.192, 13.988], [2.482, 7.701, 19.339], [5.71, 4.87, 13.155], [3.314, 2.111, 15.348], [4.295, 7.819, 15.434], [8.291, 0.203, 18.09], [9.848, 1.091, 15.526], [2.97, 7.284, 12.027], [6.272, 5.68, 19.846], [2.925, 8.455, 16.378], [5.641, 8.35, 16.26], [4.32, 8.53, 13.915], [1.383, 3.298, 15.077], [8.209, 10.022, 14.1], [0.445, 2.404, 16.125], [6.266, 0.34, 19.898]]}, "structure_after_r2SCAN": {"cell_angstrom": [10.5, 10.5, 29.0], "elements": "Si O O Si O O Si O O O O O O O O O O O Si Si O Si O O O O Si Si O O Si O O Si Si O Si O Si Si O O O O Si Si O O O O O O O Si Si O O O Si Si Si O O Si O O O Si O O O Si O O O O Hf O O O O Hf O O O O Hf O O O O O O Hf O Hf O O Hf O O O O Hf Hf Hf Hf Hf O Hf Hf Hf Hf O Hf Hf Hf O Hf O O O O Hf O Hf O O O O O O O O O O Hf O O Hf O Hf O O O Ca Ca O V O Ca O O V V O O Ca O O O O O O V O", "tags": "0010011010001101100100001001101110110010011110000110110111001001011101011112112111121122221212222122122211212111212211221112211122121222112221121111111111111111111111", "positions_angstrom": [[9.808, 4.388, 6.073], [6.827, 3.411, 7.867], [9.592, 6.473, 12.206], [0.954, 9.727, 6.521], [6.502, 7.398, 5.525], [3.187, 4.979, 10.86], [2.999, 4.503, 9.356], [2.878, 5.903, 8.429], [8.618, 7.459, 9.877], [0.759, 0.532, 5.535], [5.803, 4.938, 6.077], [9.678, 7.114, 7.529], [4.258, 5.58, 14.971], [4.574, 0.2, 11.338], [9.866, 4.404, 7.688], [4.054, 7.914, 9.997], [9.162, 1.686, 12.036], [4.779, 7.23, 7.362], [6.358, 0.833, 6.509], [8.793, 0.344, 11.217], [8.28, 4.0, 5.679], [10.03, 7.358, 5.965], [0.396, 3.266, 5.58], [7.738, 0.859, 7.407], [6.123, 4.273, 10.379], [0.888, 8.255, 5.839], [6.811, 3.658, 6.271], [9.941, 6.873, 10.675], [1.92, 10.067, 10.86], [4.859, 0.7, 7.225], [0.056, 4.21, 9.12], [2.145, 0.506, 15.191], [6.056, 2.302, 12.159], [3.263, 0.778, 7.659], [5.793, 3.293, 9.117], [1.454, 8.719, 13.026], [3.914, 7.117, 8.705], [10.159, 9.804, 7.543], [5.914, 1.072, 11.108], [6.037, 6.415, 6.72], [4.265, 3.652, 8.686], [10.5, 3.991, 12.542], [5.99, 1.76, 9.648], [1.6, 3.738, 9.028], [5.121, 4.256, 14.513], [0.844, 1.93, 6.386], [7.196, 6.24, 7.879], [6.655, 10.052, 5.528], [10.175, 5.834, 5.399], [2.634, 1.99, 11.606], [0.021, 5.626, 9.87], [2.39, 1.992, 6.948], [0.707, 7.883, 10.667], [3.051, 0.719, 10.814], [7.415, 8.677, 5.922], [9.81, 9.733, 11.734], [9.693, 3.233, 10.078], [3.256, 0.952, 9.225], [9.21, 0.554, 8.054], [8.287, 7.394, 8.297], [9.372, 3.238, 11.665], [6.299, 2.237, 5.664], [8.869, 8.301, 5.278], [0.836, 9.197, 11.66], [10.222, 1.77, 7.585], [8.046, 4.053, 12.046], [7.175, 0.056, 11.436], [6.464, 3.862, 11.918], [7.6, 8.695, 7.564], [9.006, 0.475, 9.63], [2.43, 9.941, 7.189], [10.502, 5.541, 13.223], [10.004, 1.877, 19.312], [9.43, 8.478, 16.025], [4.952, 7.749, 18.525], [6.337, 8.248, 23.408], [6.298, 3.762, 17.673], [4.376, 4.843, 17.673], [2.838, 8.251, 23.41], [1.339, 1.755, 17.361], [9.806, 4.659, 19.774], [0.936, 5.806, 19.247], [1.551, 5.888, 13.212], [4.583, 5.846, 21.406], [9.858, 5.486, 14.702], [2.781, 4.636, 19.766], [4.581, 1.848, 22.982], [9.835, 5.81, 23.367], [1.085, 8.57, 21.597], [2.835, 2.996, 23.42], [7.732, 7.657, 18.344], [6.332, 0.555, 23.353], [4.907, 2.664, 18.803], [2.835, 9.685, 21.877], [1.077, 0.6, 21.397], [6.337, 9.686, 21.88], [4.581, 0.595, 21.396], [6.897, -0.472, 15.863], [9.836, 9.69, 21.883], [9.837, 8.253, 23.415], [9.899, 9.865, 19.786], [4.586, 8.568, 21.591], [8.085, 0.599, 21.401], [4.587, 7.102, 22.987], [1.023, 0.671, 19.19], [8.314, 0.918, 19.282], [1.082, 1.848, 22.987], [2.889, 3.299, 18.058], [6.33, 2.996, 23.41], [8.28, 5.946, 19.306], [6.406, 9.094, 17.692], [9.919, 4.847, 16.556], [8.088, 7.102, 22.987], [4.54, -0.362, 17.665], [6.333, 4.436, 21.886], [2.834, 4.437, 21.892], [4.395, 5.982, 19.272], [1.222, 4.463, 17.62], [1.086, 7.104, 22.992], [9.833, 0.557, 23.358], [8.116, 4.889, 17.523], [2.671, 1.864, 19.466], [4.683, 0.615, 14.523], [9.835, 4.44, 21.893], [8.088, 5.848, 21.405], [9.719, 8.494, 18.196], [9.91, 7.224, 19.783], [7.335, 2.21, 18.229], [8.086, 3.322, 21.6], [8.089, 8.571, 21.594], [9.762, 2.876, 16.158], [2.835, 5.809, 23.363], [3.809, 2.229, 16.548], [2.831, 0.554, 23.348], [1.084, 3.323, 21.605], [6.338, 5.806, 23.358], [3.071, 8.71, 18.047], [1.107, 9.437, 17.79], [4.58, 3.319, 21.595], [8.083, 1.85, 22.987], [9.832, 2.999, 23.419], [4.516, 0.822, 19.324], [10.397, 6.573, 17.536], [1.081, 5.851, 21.409], [2.9, -0.62, 19.736], [1.096, 9.028, 15.143], [2.361, 3.79, 12.673], [6.143, 3.816, 15.657], [8.598, 9.847, 15.41], [4.019, 3.155, 14.081], [6.03, 9.571, 13.73], [2.563, 7.068, 19.054], [5.782, 4.741, 13.081], [3.476, 1.598, 15.005], [4.321, 7.303, 15.179], [8.378, -0.421, 17.782], [10.019, 0.456, 15.285], [2.931, 7.114, 11.926], [6.346, 5.045, 19.556], [2.969, 7.956, 16.09], [5.707, 7.811, 15.948], [4.382, 7.956, 13.628], [1.514, 2.842, 14.795], [8.296, 9.464, 13.851], [0.586, 1.856, 15.787], [6.344, -0.306, 19.6]]}, "run_times": ["melt and quench of 2 cells with the learned potential PET-MAD, 64 runs (166 atoms): 2,355 to 5,177 s each on 4 vCPUs (AMD EPYC, Intel Xeon).", "r²SCAN relaxation, 128 runs (166 atoms): 123 to 894 s each on 16 vCPUs (AMD EPYC, Intel Xeon).", "HSE06 single point, 4 runs (166 atoms): 862 to 1,132 s each on 16 vCPUs (Intel Xeon)."]}